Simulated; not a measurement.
{"film": "amorphous In–Ga–Zn oxide (In:Ga:Zn = 1:1:2)", "defect": "one H in an oxygen vacancy", "method": "Plane-wave PAW DFT in VASP 6.6.1, with the potentials In_d, Ga_d_GW, Zn, O and H, at 450 eV, in a periodic amorphous cell of about 72 metal atoms, made self-consistent at the one k-point (¼, ¼, ¼). Each run begins with a rough one in PBEsol, which in a charged cell gives a BRMIX warning, as it starts from neutral atoms. Every run is a single point at a structure that r²SCAN relaxed in our DFT code, in a cell that a learned potential had quenched. A defect's structure is a minimum from a search about one site. It needn't be the lowest there, nor its charge the stable one. The cell has one defect for about 100 O, and a uniform background cancels any charge. Its O are matched to the perfect film's by the least movement, which also names any vacant site, and a distance from the defect is from the nearest of that site and its H. r²SCAN and LAK are meta-GGAs, and HSE06 is a screened hybrid. A shift is a core electron's binding energy, as XPS sees it, less its element's mean in the perfect cell. An initial-state shift has no hole, and is that of the depth of r²SCAN's 1s level, for the metals too. A shift with the hole comes from the cost in total energy of taking an electron from one atom's O 1s, In 3d, Ga 2p or Zn 2p shell and out of the cell, while the valence electrons relax, without spin, and the atoms and the other core electrons are held. That cost less the 1s level's depth is set against its mean over eight O, or two atoms of that metal, drawn at random from the perfect cell, and the difference is added to the initial-state shift. A defect's cell is aligned with the perfect one on the levels of the half of the atoms that lie furthest from the defect. The atoms described are any hydroxyl's O, the nearest metal to any H on metal and, where electrons are trapped, the nearby metal or pair of metals whose spheres gain most s electrons in r²SCAN. Beside an H, those must also match the metals that hold the electrons in our DFT code. If that leaves no O or no metal, the most changed one is added, which is that within 4 Å whose 1s level the defect moves most, up or down. In, Ga and Zn count as bonded to O within 2.65, 2.35 and 2.5 Å, and to H within 2.45, 2.2 and 2.25, and H to O within 1.3.", "film's_making": "The film is modelled by 8 cubic, periodic and stoichiometric cells of 162 atoms, with no surface and no hydrogen of their own. A learned potential cooled each from a melt, at 30 K/ps from 1,900 to 700 K, at no pressure. Most compositions were cooled more slowly, but those like this one then tend to crystallise. r²SCAN relaxed the cells to zero pressure, though a cube keeps a shear stress of about 1 GPa, and aged them: it put a vacancy (neutral, and +2) or a proton at each O, or a hydride beside each metal atom, relaxed, undid that and relaxed again, and kept any form that was over 0.04 eV lower with no O–O or metal–metal bond. A wider search can still find lower ones. A sputtered or ALD film isn't made so, and its structure may differ.", "known_errors": "An initial-state shift can have the wrong sign beside a defect: in our first 450 or so defects, r²SCAN's hole added 0.4 to 1.0 eV at a hydroxyl, and took 0.3 to 1.0 eV from a metal with trapped electrons, 0.2 ± 0.1 from a hydride's metal and 0.1 ± 0.2 from an O beside a vacancy. Beside a charged defect that was alone, with no free carriers, the shifts would be roughly 0.2 eV higher for each positive charge and lower for each negative one, which can be 100% of them, and that isn't added. The few drawn atoms leave the zero of the shifts with a hole unsure by about 0.04 eV, or 8% of a shift of 0.5 eV. In five defects' cells, a cutoff of 600 eV or four k-points moved r²SCAN's shifts by at most 0.01 eV, or 2% of their mean size. Between gases, such shifts were within about 5% of those of PySCF with all electrons, though each metal had only two or three gases. No larger cell was tried, and no second code has repeated a film.", "lab_check": "Against hydroxyls' measured O 1s shifts in eight crystalline hydroxides and oxyhydroxides, r²SCAN's were 14% (0.16 eV) off on average, mostly too small, which passes our bar of 25%. LAK's and HSE06's were 12% off. In amorphous InGaZnO₄, ZnGa₂O₄ and ZnAl₂O₄, seven separations of O 1s from a metal's line, less the same in that metal's own oxide, were 92% (0.23 eV) off in r²SCAN, which misses that bar, though the sources themselves scatter by 0.1 to 0.3 eV. The shifts of metal–metal bonds in GaSe and InSe had the right sign and were 33% too small, but are too few for a test. No shift at a vacancy or a hydride was checked.", "series": "XPS shifts: single H atoms in oxygen vacancies in amorphous In–Ga–Zn oxide (In:Ga:Zn = 1:1:2)", "cell": {"name": "cell 7, site 139, from a later search", "atoms_with_no_defect": "In18 Ga18 Zn36 O90", "side_Å": 12.91, "film's_density_g/cm³": 5.67}, "charge": "−1", "hydrogen_is": "H on metal", "metals_about_the_vacant_site_in_the_perfect_film": "GaZn3", "atoms_within_4_Å_of_the_defect_or_described_below,_by_their_numbers_in_this_cell,_xyz_in_Å": "the vacant site: -0.01 0.17 2.10; H 161: 0.00 0.00 0.00; Ga 34: -0.27 -0.98 3.04; Zn 65: -1.40 0.55 0.72; Zn 54: 1.49 0.14 1.34; Zn 69: -0.04 1.44 3.39; Zn 56: 0.27 1.40 -1.20; O 78: -1.21 2.23 1.86; O 94: 1.90 -1.55 0.24; O 113: 1.60 1.96 0.31; O 117: -1.73 1.65 -0.90; O 156: 0.66 -0.13 -2.57; Zn 64: 0.34 -2.79 0.34; O 95: -2.10 -0.92 3.70; O 110: -0.30 -2.68 2.17; O 98: 0.96 -1.47 4.36; O 114: -2.70 -0.88 0.88; O 126: 1.10 2.93 3.10; O 144: 3.12 0.23 2.47; In 15: 2.30 -1.31 -1.84; O 119: -0.62 0.88 5.25; Zn 40: 0.45 3.36 1.33; O 136: -0.82 -3.03 -1.17; Zn 63: -2.35 0.57 -2.39; Ga 20: -3.19 -1.70 2.47; O 130: 0.51 3.17 -2.11; Ga 26: -2.94 2.76 2.22; In 17: -0.44 -2.17 -3.25; O 152: 3.67 0.62 -1.28", "about_this_form": ["In r²SCAN this form's highest filled level lies over the conduction edge or within 0.3 eV of it, so in a larger cell the band may take its electrons.", "Its H is bonded as at charge +1, and metals nearby trap the two further electrons. Except in Ga-rich films with no In, such forms nearly always lie over their site's form at +1 in HSE06, even with the Fermi level at the conduction edge."], "atoms": [{"line": "O 1s of atom 98", "is": "the most changed O within 4 Å", "neighbours_(and_how_many_O_each_metal_has)": "Ga at 1.87 Å (3 O), Zn at 1.90 Å (4 O), In at 2.06 Å (6 O)", "from_the_defect_Å": 2.95, "in_the_perfect_film": "Ga at 1.82 Å (4 O), Zn at 1.90 Å (4 O), In at 2.10 Å (6 O)", "moved_from_there_Å": 0.05, "initial-state_shift_in_r²SCAN_eV": -0.71, "of_which_the_change_from_the_perfect_film_eV": -0.32, "shift_with_the_hole_eV": {"r²SCAN": -0.75, "LAK": -0.76, "HSE06": -0.78}}, {"line": "Zn 2p of atom 65", "is": "the nearest metal to an H on metal", "neighbours": "O at 1.94, 1.99 and 2.03 Å; H at 1.67 Å; nearest metal Zn at 2.69 Å", "from_the_defect_Å": 1.67, "in_the_perfect_film": "O at 1.90, 1.96, 1.97 and 2.07 Å; nearest metal Ga at 2.97 Å", "moved_from_there_Å": 0.28, "initial-state_shift_in_r²SCAN_eV": 0.3, "of_which_the_change_from_the_perfect_film_eV": 0.45, "shift_with_the_hole_eV": {"r²SCAN": -0.19, "LAK": -0.24, "HSE06": -0.24}}, {"line": "Ga 2p of atom 34", "is": "a metal with a share of the trapped electrons", "neighbours": "O at 1.87, 1.91 and 1.94 Å; nearest metal Zn at 2.46 Å", "from_the_defect_Å": 1.51, "in_the_perfect_film": "O at 1.82, 1.83, 1.85 and 1.86 Å; nearest metal In at 2.91 Å", "moved_from_there_Å": 0.36, "s_electrons_gained_in_r²SCAN": 0.1, "initial-state_shift_in_r²SCAN_eV": -0.04, "of_which_the_change_from_the_perfect_film_eV": 0.12, "shift_with_the_hole_eV": {"r²SCAN": -0.67, "LAK": -0.66, "HSE06": -0.71}}, {"line": "Zn 2p of atom 69", "is": "a metal with a share of the trapped electrons", "neighbours": "O at 1.90, 2.02 and 2.09 Å; nearest metal Ga at 2.46 Å", "from_the_defect_Å": 1.81, "in_the_perfect_film": "O at 1.90, 1.97, 2.05 and 2.06 Å; nearest metal Zn at 2.86 Å", "moved_from_there_Å": 0.29, "s_electrons_gained_in_r²SCAN": 0.05, "initial-state_shift_in_r²SCAN_eV": 0.57, "of_which_the_change_from_the_perfect_film_eV": 0.47, "shift_with_the_hole_eV": {"r²SCAN": -0.01, "LAK": -0.06, "HSE06": -0.04}}], "other_atoms_within_4_Å": {"columns": "the atom (and its neighbours), its distance from the defect in Å, its initial-state shift in r²SCAN, and the change in that from the perfect film, in eV", "rows": ["Zn 54 (3 O and 1 H, was 4 O) 1.69 0.56 0.72", "Zn 56 (4 O and 1 H, was 4 O) 1.87 0.13 0.11", "O 78 (GaZn3) 2.39 -0.01 0.18", "O 94 (In2Zn2) 2.46 -0.10 -0.18", "O 113 (GaZn3) 2.55 0.24 -0.31", "O 117 (InZn3) 2.56 -0.50 -0.22", "O 156 (In2Zn2) 2.66 0.12 -0.05", "Zn 64 (4 O) 2.83 -0.18 -0.06", "O 95 (InGa2) 2.84 -0.07 -0.32", "O 110 (In2GaZn) 2.87 -0.07 -0.12", "O 114 (InGaZn) 2.98 -0.11 -0.02", "O 126 (GaZn2) 3.14 -0.47 -0.01", "O 144 (GaZn2) 3.16 -0.13 -0.06", "In 15 (6 O) 3.23 -0.08 0.05", "O 119 (InGaZn2) 3.28 0.24 -0.24", "Zn 40 (4 O) 3.31 0.09 -0.05", "O 136 (InGaZn) 3.35 -0.32 -0.09", "Zn 63 (4 O) 3.40 0.07 0.12", "Ga 20 (4 O) 3.71 -0.10 -0.07", "O 130 (Zn4) 3.84 -0.11 0.03", "Ga 26 (4 O) 3.91 -0.15 0.02", "In 17 (6 O) 3.93 -0.04 -0.06", "O 152 (In2Ga2) 3.94 0.57 0.01"]}, "initial-state_shifts_in_r²SCAN_of_the_cell's_89_O": {"mean_change_from_the_perfect_film_of_the_15_within_4_Å_eV": -0.12, "greatest_eV": {"here": 0.84, "at_the_same_sites_in_the_perfect_film": 0.88}, "number_over_+0.8_eV": {"here": 2, "at_the_same_sites_in_the_perfect_film": 2}}, "rough_addition_to_the_shifts_beside_the_defect_if_it_were_alone,_with_no_background_or_free_carriers,_as_a_point_charge_in_the_film's_calculated_static_permittivity_eV": -0.23, "mean_seconds_for_one_hole_on_16_vCPUs,_with_the_last_two_starting_from_r²SCAN's_orbitals": {"the start in PBEsol": 278, "r²SCAN": 456, "LAK": 574, "HSE06": 2813}, "run_times": ["r²SCAN ground state, with core levels and field gradients, in VASP, 2 runs (162 atoms): 613 to 710 s each on 16 vCPUs (AMD EPYC).", "single points with a core hole in r²SCAN, then LAK, then HSE06, in VASP, 4 runs (162 atoms): 2,991 to 4,843 s each on 16 vCPUs (AMD EPYC, Intel Xeon).", "LAK ground state, with core levels and field gradients, in VASP (162 atoms): 737 s on 16 vCPUs (Intel Xeon).", "HSE06 ground state, with core levels and field gradients, in VASP (162 atoms): 3,387 s on 16 vCPUs (AMD EPYC)."]}